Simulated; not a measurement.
{"formula": "InSe", "space_group": "P6_3/mmc", "property": "point defect", "of": {"defect": "S on Se's site"}, "method": {"name": "HSE06 supercell at one k-point, with the atoms held where r²SCAN+rVV10 left them after a search in PBEsol, and corrected for its size", "program": "VASP 6.6.1, with our DFT code for the band gap and the permittivities, and pydefect 0.10.1 for the correction", "known_error": "This sort of defect wasn't checked systematically, but donors' levels deeper than 0.1 eV were 0.3 eV from measured ones on average, and anion vacancies' 0.5 eV."}, "notes": ["Charges from +2 to −2 were calculated, in a supercell of 56 atoms whose images lie 10.6 Å apart. There, at one mean-value k-point, away from Γ, VASP relaxed 13 defect structures with PBEsol, and then, with r²SCAN+rVV10, the best at each charge that the defect held. A relaxation stops, often at its first step in the second functional, once it is predicted to gain under 4 meV more in the first or 8 meV in the second, and that gain is counted. One that runs out of steps may have up to 50 meV left. The size correction (after Kumagai and Oba) uses a static permittivity of 7.4 to 10.5 by axis.", "VASP then ran HSE06 on one of the defect's structures and on the perfect cell, with the atoms held. Those are the states that were stable in r²SCAN or might become so, and the hybrid hasn't tested any other charge. The valence-band top is the perfect cell's highest level, moved by r²SCAN's step from its k-point to the true top, and the gap of 1.2 eV is HSE06's by our DFT code.", "An electron that might trap itself beside it wasn't sought. Only the nearest neighbours are listed, so longer bonds may be left out."], "caution": "The crystal's structure or ground state is in some doubt; see the notes after the results.", "values": {"host_band_gap_eV": 1.2, "stable_charges": [0], "transition_levels": []}, "structure": {"cell": {"a": 4.017, "c": 16.931}, "sites": [["In", "4f", "1/3", "2/3", 0.1677], ["Se", "4f", "1/3", "2/3", 0.5928]], "relaxed_in": "r²SCAN+rVV10", "starting_structure": "a calculated one from the Materials Project"}, "ground_state": {"method": "r²SCAN+rVV10", "program": "our DFT code", "energy_above_hull_meV_per_atom": 0, "magnetic_order": "none"}, "notes_on_the_results": {"notes": ["The defect is neutral at every Fermi level, with no level found in the gap. No positive state was found to be stable in the gap. No negative state was found to be stable in the gap.", "Counting from the valence-band top, the study from r²SCAN+rVV10's energies, in the same gap, has no level in the gap.", "At a charge of 0, it has 3 In at 2.55 Å, where Se had 3 In at 2.64 Å.", "The remaining notes are on the crystal's structure and ground state.", "At its size, the gap in r²SCAN+rVV10 is typically 20 to 40% too narrow, by our tests, and can be under half the real one."]}, "run_times": {"this_property": ["Our DFT code, r²SCAN single point, 2 runs (8 atoms): 5 s (72 k-points) and 9 s (243 k-points) on 4 vCPUs (Intel Xeon 6975P-C).", "Our DFT code, r²SCAN single point with band energies, 3 runs (8 atoms): from 6 s (98 k-points, bands at 4 k-points) to 9 s (128 k-points, bands at 78 k-points) on 4 vCPUs, summing to 23 s.", "Our DFT code, HSE06 single point (8 atoms, 98 k-points): 26 s on 16 vCPUs (AMD EPYC).", "Our DFT code, r²SCAN DFPT Γ-point phonons, permittivity and Born charges with their ground state (8 atoms, 128 k-points, 128-point k-mesh for the density and further k-points of its own for the field's response): 24 s on 16 vCPUs (AMD EPYC).", "pydefect, finite-size charge corrections, 12 runs: 2 to 3 s each on 4 vCPUs (AMD EPYC), summing to 31 s.", "Its runs, timed or not, include those on the perfect crystal, and the semilocal search for the defect's structures."]}}